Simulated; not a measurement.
{"material": "Al(111) on ZnGa₂O₄(001) (spinel structure)", "family": "metal films on ceramics with which they would react", "design": {"metal": "Al(111)", "substrate": "ZnGa2O4(001)"}, "interface": "Al(111) on ZnGa₂O₄(001) (spinel structure)", "metal_structure": "fcc", "model": "A clean film on a clean face, at 0 K. It is strained to a common cell with at least six of its atoms to a layer, and never to a smaller one or a multiple of that, even where the two lattices match, so it usually meets the face at many different sites. The work of adhesion is the work to part them, or twice the metal's surface energy if that is less. The contact angle follows from it by the Young–Dupré equation.", "method": "r²SCAN+rVV10 with PAW at 450 eV, in the DFT code. The learned potential PET-MAD searched for the face's reconstruction and the film's placing, and DFT relaxed the lowest that it found, with the ceramic's lower half held and the film's outer layers rigid. There is no dipole correction. Each material's crystal and surface energy, and an insulator's band edges, were calculated once beforehand, and aren't among this design's timed runs.", "check_against_measurements": {"summary": "This method failed its check. On 45 pairs that would react, changes in the work of adhesion were 1.3 J/m² from those of liquid drops, mostly read at second hand, where 0.45 was allowed and predicting none gives 0.94. Under half of the large changes had the right sign. The drops' works were divided by 0.78, for temperature. A real drop lies on the products of its reaction, while this film lies on the unreacted crystal. The angle was not scored, and the height and any barrier are unchecked.", "properties": {}}, "warnings": ["This face is polar, so half of its outermost plane was moved to the slab's other side. A real one may be compensated otherwise.", "A barrier below about 1 eV may be no barrier at all, since r²SCAN's Fermi level stops near its own conduction edge, which lies up to 0.8 eV below HSE06's."], "caution": "Some of these results are doubtful; see the notes after them.", "work_of_adhesion_J_per_m2": 1.2, "work_to_part_J_per_m2": 1.2, "work_to_part_before_sides_relax_J_per_m2": 2.4, "work_to_part_by_PET_MAD_J_per_m2": 1.04, "given_back_as_sides_relax_J_per_m2": {"film": 0.41, "ceramic": 0.78}, "contact_angle_degrees": 81, "metal_surface_energy_J_per_m2": 1.03, "ceramic_surface_energy_mean_of_both_faces_J_per_m2": 1.59, "first_layer_above_highest_ceramic_atom_angstrom": 1.58, "first_layer_to_nearest_ceramic_atom": {"Al–Zn": {"least_angstrom": 2.48, "mean_angstrom": 3.47, "film_atoms": 21, "film_atoms_near_the_least": 4, "near_means_within_angstrom": 0.35}, "Al–O": {"least_angstrom": 1.84, "mean_angstrom": 2.82, "film_atoms": 21, "film_atoms_near_the_least": 8, "near_means_within_angstrom": 0.35}, "Al–Ga": {"least_angstrom": 2.79, "mean_angstrom": 3.25, "film_atoms": 21, "film_atoms_near_the_least": 13, "near_means_within_angstrom": 0.35}}, "in_the_top_angstrom_of_a_cell_of_the_bare_face": "1 Zn, 8 O and 4 Ga", "area_angstrom2": 138.0, "film_principal_strains": [0.0181, -0.0634], "angle_as_laid_between_film_shortest_in_plane_bond_and_face_shortest_repeat_degrees": 0.0, "k_mesh": [3, 2, 1], "electron_barrier_with_HSE06_edges_eV": 0.46, "ceramic_HSE06_gap_on_its_mesh_eV": 4.47, "barrier_range_over_the_middle_atoms_eV": 0.8, "barrier_definition": "The bulk's HSE06 conduction edge, lined up on the electrostatic potential at the slab's middle atoms, less the slab's r²SCAN+rVV10 Fermi level. The range is the span of those atoms' line-ups. That span is between single sites of a thin, relaxed slab, and isn't the mean's error. In 173 test designs the innermost atoms alone moved the mean by at most about 0.25 eV.", "bulk_HSE06_and_r2SCAN_edges_seconds_on_16_CPUs": 36, "structure_relaxed_by_PET_MAD": {"cell_angstrom": [[5.874, 5.874, 0.0], [-11.747, 11.747, 0.0], [0.0, 0.0, 27.654]], "elements": ["Zn", "Zn", "O", "O", "O", "O", "O", "O", "O", "O", "Ga", "Ga", "Ga", "Ga", "Ga", "Ga", "Ga", "Ga", "O", "O", "O", "O", "O", "O", "O", "O", "Zn", "Zn", "Zn", "Zn", "O", "O", "O", "O", "O", "O", "O", "O", "Ga", "Ga", "Ga", "Ga", "Ga", "Ga", "Ga", "Ga", "O", "O", "O", "O", "O", "O", "O", "O", "Zn", "Zn", "Zn", "Zn", "O", "O", "O", "O", "O", "O", "O", "O", "Ga", "Ga", "Ga", "Ga", "Ga", "Ga", "Ga", "Ga", "O", "O", "O", "O", "O", "O", "O", "O", "Zn", "Zn", "Zn", "Zn", "O", "O", "O", "O", "O", "O", "O", "O", "Ga", "Ga", "Ga", "Ga", "Ga", "Ga", "Ga", "Ga", "O", "O", "O", "O", "O", "O", "O", "O", "Zn", "Zn", "Al", "Al", "Al", "Al", "Al", "Al", "Al", "Al", "Al", "Al", "Al", "Al", "Al", "Al", "Al", "Al", "Al", "Al", "Al", "Al", "Al", "Al", "Al", "Al", "Al", "Al", "Al", "Al", "Al", "Al", "Al", "Al", "Al", "Al", "Al", "Al", "Al", "Al", "Al", "Al", "Al", "Al", "Al", "Al", "Al", "Al", "Al", "Al", "Al", "Al", "Al", "Al", "Al", "Al", "Al", "Al", "Al", "Al", "Al", "Al", "Al", "Al", "Al", "Al", "Al", "Al", "Al", "Al", "Al", "Al", "Al", "Al", "Al", "Al", "Al", "Al", "Al", "Al", "Al", "Al", "Al", "Al", "Al", "Al"], "positions_angstrom": [[2.903, 7.26, 5.5], [-2.971, 13.133, 5.5], [-0.075, 11.529, 5.812], [-5.949, 17.402, 5.812], [0.06, 5.662, 5.837], [-5.813, 11.536, 5.837], [0.049, 8.982, 5.816], [-5.825, 14.856, 5.816], [-0.064, 3.116, 5.792], [-5.938, 8.99, 5.792], [-7.298, 16.054, 5.978], [-1.425, 10.181, 5.978], [-1.386, 4.456, 6.042], [-7.26, 10.33, 6.042], [1.412, 4.307, 5.982], [-4.461, 10.18, 5.982], [1.374, 10.328, 6.044], [-4.499, 16.202, 6.044], [2.925, 5.505, 5.52], [-2.948, 11.378, 5.52], [-2.939, 5.584, 6.001], [-8.812, 11.458, 6.001], [2.936, 3.104, 6.032], [-2.938, 8.978, 6.032], [-2.947, 3.091, 5.965], [-8.821, 8.965, 5.965], [-0.017, 7.323, 6.826], [-5.89, 13.197, 6.826], [-0.024, 1.449, 6.78], [-5.898, 7.323, 6.78], [1.624, 4.416, 7.949], [-4.25, 10.29, 7.949], [-4.261, 4.379, 7.982], [-10.135, 10.252, 7.982], [4.241, 4.427, 7.955], [-1.633, 10.301, 7.955], [-1.622, 4.367, 7.987], [-7.496, 10.241, 7.987], [-8.805, 14.648, 7.93], [-2.932, 8.774, 7.93], [2.927, 8.798, 8.084], [-2.947, 14.672, 8.084], [-2.933, 5.865, 7.937], [-8.807, 11.738, 7.937], [2.926, 5.813, 8.22], [-2.947, 11.686, 8.22], [-1.61, 7.318, 8.068], [-7.484, 13.192, 8.068], [4.234, 7.297, 8.084], [-1.64, 13.171, 8.084], [-4.289, 7.318, 7.998], [-10.163, 13.192, 7.998], [1.628, 7.296, 8.074], [-4.246, 13.17, 8.074], [-0.0, 10.279, 9.057], [-5.874, 16.152, 9.057], [-0.0, 4.405, 9.057], [-5.874, 10.279, 9.057], [-2.951, 8.698, 9.966], [-8.831, 14.553, 9.987], [2.924, 8.632, 10.027], [-2.96, 14.514, 10.104], [-2.972, 6.022, 9.96], [-8.836, 11.86, 10.001], [2.914, 5.988, 10.116], [-2.928, 11.902, 10.149], [1.444, 1.448, 9.994], [-4.414, 7.36, 9.99], [1.448, 7.348, 10.102], [-4.426, 13.231, 10.113], [-1.496, 7.366, 9.997], [-7.39, 13.2, 10.026], [4.404, 7.325, 10.132], [-1.451, 13.228, 10.142], [-0.015, 8.696, 10.215], [-5.885, 14.55, 10.235], [0.02, 2.799, 10.15], [-5.878, 8.654, 10.279], [-0.024, 6.029, 10.092], [-5.842, 11.907, 10.223], [-0.01, 0.105, 10.26], [-5.889, 5.988, 10.225], [2.812, 4.364, 11.188], [-2.827, 10.216, 11.175], [-2.87, 4.404, 11.038], [-8.812, 10.296, 11.225], [-1.409, 7.327, 12.004], [-7.296, 13.218, 12.043], [-1.312, 1.537, 12.095], [-7.11, 7.207, 12.269], [1.334, 1.56, 12.06], [-4.474, 7.286, 12.052], [1.236, 7.234, 12.062], [-4.701, 13.249, 12.315], [-0.111, 5.861, 11.998], [-5.976, 11.704, 12.163], [5.83, 5.993, 12.269], [0.182, 11.654, 12.133], [0.045, 8.691, 12.195], [-6.045, 14.73, 12.151], [-0.066, 2.984, 12.099], [-5.825, 8.815, 12.342], [1.241, 4.483, 12.521], [-4.422, 10.34, 12.359], [1.485, 10.159, 12.387], [-4.665, 16.152, 12.428], [-1.169, 10.209, 12.432], [-7.347, 16.186, 12.422], [-1.301, 4.425, 12.175], [-7.136, 10.242, 12.241], [-2.93, 7.067, 13.211], [-8.852, 13.274, 13.226], [0.252, 14.603, 15.156], [-3.921, 10.57, 14.122], [-6.19, 11.464, 15.232], [-1.625, 12.866, 14.048], [-4.345, 13.297, 14.142], [-6.735, 14.131, 15.22], [-9.706, 14.516, 15.307], [-2.459, 15.064, 15.29], [-4.732, 16.061, 14.313], [-7.711, 16.426, 14.26], [-10.482, 16.837, 14.347], [-13.508, 17.515, 15.13], [-2.965, 17.771, 15.297], [-5.922, 18.347, 15.118], [-8.757, 19.009, 14.976], [-11.545, 19.555, 15.043], [-2.829, 8.37, 15.326], [-6.71, 20.902, 15.242], [-9.71, 21.581, 14.163], [-1.154, 10.204, 14.374], [0.847, 11.966, 15.24], [1.594, 13.67, 17.503], [-2.293, 9.844, 17.535], [-5.0, 10.359, 17.461], [-0.397, 11.714, 17.568], [-3.092, 12.326, 16.704], [-5.814, 12.876, 17.529], [-8.635, 13.445, 17.542], [-1.14, 14.234, 17.541], [-3.901, 14.762, 17.565], [-6.678, 15.41, 17.557], [-9.482, 15.993, 17.546], [-12.28, 16.524, 17.529], [-1.918, 16.774, 17.568], [-4.725, 17.308, 17.437], [-7.535, 17.897, 17.348], [-10.329, 18.474, 17.327], [-13.146, 19.04, 17.434], [-5.571, 19.85, 17.543], [-8.388, 20.422, 17.495], [-11.184, 20.996, 17.433], [-9.243, 22.929, 17.43], [-2.941, 6.839, 19.851], [-0.983, 8.797, 19.851], [-3.78, 9.356, 19.851], [0.975, 10.754, 19.851], [-1.822, 11.314, 19.851], [-4.619, 11.873, 19.851], [-7.416, 12.433, 19.851], [0.136, 13.272, 19.851], [-2.662, 13.831, 19.851], [-5.458, 14.39, 19.851], [-8.255, 14.95, 19.851], [-11.052, 15.509, 19.851], [-0.704, 15.789, 19.851], [-3.501, 16.348, 19.851], [-6.298, 16.908, 19.851], [-9.094, 17.467, 19.851], [-11.891, 18.026, 19.851], [-4.34, 18.866, 19.851], [-7.137, 19.425, 19.851], [-9.934, 19.984, 19.851], [-7.976, 21.942, 19.851], [0.508, 14.763, 22.154], [-3.407, 10.848, 22.154], [-6.204, 11.407, 22.154], [-1.45, 12.806, 22.154], [-4.246, 13.365, 22.154], [-7.043, 13.924, 22.154], [-9.84, 14.484, 22.154], [-2.289, 15.323, 22.154], [-5.086, 15.882, 22.154], [-7.882, 16.442, 22.154], [-10.68, 17.001, 22.154], [-13.476, 17.56, 22.154], [-3.128, 17.84, 22.154], [-5.925, 18.399, 22.154], [-8.722, 18.959, 22.154], [-11.518, 19.518, 22.154], [-2.568, 8.33, 22.154], [-6.764, 20.917, 22.154], [-9.561, 21.476, 22.154], [-0.61, 10.288, 22.154], [1.348, 12.246, 22.154]]}, "structure_relaxed_by_DFT": {"cell_angstrom": [[5.874, 5.874, 0.0], [-11.747, 11.747, 0.0], [0.0, 0.0, 27.654]], "elements": ["Zn", "Zn", "O", "O", "O", "O", "O", "O", "O", "O", "Ga", "Ga", "Ga", "Ga", "Ga", "Ga", "Ga", "Ga", "O", "O", "O", "O", "O", "O", "O", "O", "Zn", "Zn", "Zn", "Zn", "O", "O", "O", "O", "O", "O", "O", "O", "Ga", "Ga", "Ga", "Ga", "Ga", "Ga", "Ga", "Ga", "O", "O", "O", "O", "O", "O", "O", "O", "Zn", "Zn", "Zn", "Zn", "O", "O", "O", "O", "O", "O", "O", "O", "Ga", "Ga", "Ga", "Ga", "Ga", "Ga", "Ga", "Ga", "O", "O", "O", "O", "O", "O", "O", "O", "Zn", "Zn", "Zn", "Zn", "O", "O", "O", "O", "O", "O", "O", "O", "Ga", "Ga", "Ga", "Ga", "Ga", "Ga", "Ga", "Ga", "O", "O", "O", "O", "O", "O", "O", "O", "Zn", "Zn", "Al", "Al", "Al", "Al", "Al", "Al", "Al", "Al", "Al", "Al", "Al", "Al", "Al", "Al", "Al", "Al", "Al", "Al", "Al", "Al", "Al", "Al", "Al", "Al", "Al", "Al", "Al", "Al", "Al", "Al", "Al", "Al", "Al", "Al", "Al", "Al", "Al", "Al", "Al", "Al", "Al", "Al", "Al", "Al", "Al", "Al", "Al", "Al", "Al", "Al", "Al", "Al", "Al", "Al", "Al", "Al", "Al", "Al", "Al", "Al", "Al", "Al", "Al", "Al", "Al", "Al", "Al", "Al", "Al", "Al", "Al", "Al", "Al", "Al", "Al", "Al", "Al", "Al", "Al", "Al", "Al", "Al", "Al", "Al"], "positions_angstrom": [[2.903, 7.26, 5.5], [-2.971, 13.133, 5.5], [-0.075, 11.529, 5.812], [-5.949, 17.402, 5.812], [0.06, 5.662, 5.837], [-5.813, 11.536, 5.837], [0.049, 8.982, 5.816], [-5.825, 14.856, 5.816], [-0.064, 3.116, 5.792], [-5.938, 8.99, 5.792], [-7.298, 16.054, 5.978], [-1.425, 10.181, 5.978], [-1.386, 4.456, 6.042], [-7.26, 10.33, 6.042], [1.412, 4.307, 5.982], [-4.461, 10.18, 5.982], [1.374, 10.328, 6.044], [-4.499, 16.202, 6.044], [2.925, 5.505, 5.52], [-2.948, 11.378, 5.52], [-2.939, 5.584, 6.001], [-8.812, 11.458, 6.001], [2.936, 3.104, 6.032], [-2.938, 8.978, 6.032], [-2.947, 3.091, 5.965], [-8.821, 8.965, 5.965], [-0.017, 7.323, 6.826], [-5.89, 13.197, 6.826], [-0.024, 1.449, 6.78], [-5.898, 7.323, 6.78], [1.624, 4.416, 7.949], [-4.25, 10.29, 7.949], [-4.261, 4.379, 7.982], [-10.135, 10.252, 7.982], [4.241, 4.427, 7.955], [-1.633, 10.301, 7.955], [-1.622, 4.367, 7.987], [-7.496, 10.241, 7.987], [-8.805, 14.648, 7.93], [-2.932, 8.774, 7.93], [2.927, 8.798, 8.084], [-2.947, 14.672, 8.084], [-2.933, 5.865, 7.937], [-8.807, 11.738, 7.937], [2.926, 5.813, 8.22], [-2.947, 11.686, 8.22], [-1.61, 7.318, 8.068], [-7.484, 13.192, 8.068], [4.234, 7.297, 8.084], [-1.64, 13.171, 8.084], [-4.289, 7.318, 7.998], [-10.163, 13.192, 7.998], [1.628, 7.296, 8.074], [-4.246, 13.17, 8.074], [0.0, 10.279, 9.057], [-5.874, 16.152, 9.057], [0.0, 4.405, 9.057], [-5.874, 10.279, 9.057], [-2.948, 8.697, 9.939], [-8.83, 14.556, 9.958], [2.923, 8.632, 10.01], [-2.96, 14.514, 10.078], [-2.97, 6.015, 9.931], [-8.838, 11.858, 9.975], [2.916, 5.986, 10.101], [-2.924, 11.889, 10.131], [1.448, 1.45, 10.008], [-4.416, 7.352, 9.994], [1.45, 7.345, 10.12], [-4.422, 13.222, 10.167], [-1.492, 7.364, 10.003], [-7.38, 13.192, 10.03], [4.403, 7.326, 10.145], [-1.456, 13.221, 10.177], [-0.01, 8.694, 10.19], [-5.892, 14.553, 10.214], [0.013, 2.796, 10.132], [-5.876, 8.65, 10.225], [-0.021, 6.026, 10.086], [-5.843, 11.897, 10.212], [-0.012, 0.106, 10.232], [-5.881, 5.978, 10.219], [2.811, 4.361, 11.187], [-2.815, 10.208, 11.175], [-2.881, 4.407, 11.034], [-8.829, 10.292, 11.222], [-1.424, 7.33, 11.963], [-7.302, 13.218, 12.0], [-1.306, 1.528, 12.077], [-7.12, 7.234, 12.205], [1.345, 1.557, 12.015], [-4.47, 7.3, 11.996], [1.235, 7.242, 12.041], [-4.665, 13.251, 12.232], [-0.122, 5.864, 12.01], [-5.991, 11.697, 12.193], [5.838, 5.985, 12.249], [0.194, 11.656, 12.147], [0.037, 8.695, 12.191], [-6.052, 14.727, 12.143], [-0.067, 2.987, 12.1], [-5.813, 8.827, 12.285], [1.243, 4.473, 12.467], [-4.412, 10.304, 12.328], [1.494, 10.15, 12.356], [-4.665, 16.157, 12.389], [-1.17, 10.213, 12.397], [-7.353, 16.188, 12.395], [-1.306, 4.422, 12.132], [-7.137, 10.222, 12.174], [-2.942, 7.106, 13.183], [-8.85, 13.284, 13.196], [0.256, 14.599, 15.129], [-3.92, 10.555, 14.093], [-6.226, 11.455, 15.137], [-1.612, 12.899, 13.993], [-4.338, 13.3, 14.069], [-6.802, 14.089, 15.139], [-9.758, 14.489, 15.284], [-2.43, 15.112, 15.201], [-4.747, 16.02, 14.278], [-7.733, 16.416, 14.228], [-10.492, 16.809, 14.305], [-13.551, 17.52, 15.101], [-3.04, 17.795, 15.289], [-5.906, 18.317, 15.107], [-8.764, 18.958, 14.929], [-11.555, 19.519, 14.981], [-2.818, 8.384, 15.304], [-6.747, 20.892, 15.164], [-9.696, 21.547, 14.127], [-1.141, 10.241, 14.351], [0.934, 11.987, 15.174], [1.6, 13.688, 17.473], [-2.285, 9.89, 17.494], [-4.982, 10.38, 17.392], [-0.407, 11.744, 17.487], [-3.117, 12.316, 16.406], [-5.793, 12.888, 17.459], [-8.605, 13.463, 17.506], [-1.157, 14.234, 17.489], [-3.884, 14.749, 17.495], [-6.664, 15.426, 17.483], [-9.47, 16.006, 17.507], [-12.259, 16.544, 17.45], [-1.902, 16.782, 17.519], [-4.718, 17.31, 17.44], [-7.534, 17.913, 17.358], [-10.329, 18.496, 17.31], [-13.135, 19.072, 17.406], [-5.57, 19.861, 17.499], [-8.392, 20.447, 17.464], [-11.184, 21.036, 17.357], [-9.238, 22.953, 17.429], [-2.937, 6.852, 19.818], [-0.979, 8.81, 19.818], [-3.776, 9.369, 19.818], [0.979, 10.767, 19.818], [-1.818, 11.327, 19.818], [-4.615, 11.886, 19.818], [-7.412, 12.446, 19.818], [0.14, 13.285, 19.818], [-2.657, 13.844, 19.818], [-5.454, 14.404, 19.818], [-8.251, 14.963, 19.818], [-11.048, 15.522, 19.818], [-0.699, 15.802, 19.818], [-3.496, 16.361, 19.818], [-6.293, 16.921, 19.818], [-9.09, 17.48, 19.818], [-11.887, 18.04, 19.818], [-4.336, 18.879, 19.818], [-7.132, 19.438, 19.818], [-9.929, 19.997, 19.818], [-7.972, 21.955, 19.818], [0.513, 14.776, 22.121], [-3.403, 10.861, 22.121], [-6.2, 11.42, 22.121], [-1.445, 12.818, 22.121], [-4.242, 13.378, 22.121], [-7.039, 13.937, 22.121], [-9.836, 14.497, 22.121], [-2.284, 15.336, 22.121], [-5.081, 15.895, 22.121], [-7.878, 16.455, 22.121], [-10.675, 17.014, 22.121], [-13.472, 17.573, 22.121], [-3.124, 17.853, 22.121], [-5.92, 18.412, 22.121], [-8.717, 18.972, 22.121], [-11.514, 19.531, 22.121], [-2.564, 8.343, 22.121], [-6.76, 20.93, 22.121], [-9.556, 21.489, 22.121], [-0.606, 10.301, 22.121], [1.352, 12.259, 22.121]]}, "notes_on_the_results": {"warnings": ["The ceramic's top, from which the height is taken, is at its highest Zn, and 0.59 Å above the bare face's. Of the atoms in its outer 1 Å, 2 of 2 Zn have risen by 0.57 to 0.59 Å, 4 of 16 O have risen by 0.12 to 0.17 Å, 4 of 8 Ga have risen by 0.12 to 0.15 Å and 6 of 16 O have sunk by 0.12 to 0.60 Å. The rest have kept their heights within 0.1 Å.", "By PET-MAD's energies of known phases, these two would react, by 0.80 eV an atom. This is their contact before any new phase has grown."]}, "run_times": ["search of a film's placings with PET-MAD (196 atoms): 196 s on 16 vCPUs (AMD EPYC).", "r²SCAN+rVV10 relaxation of a slab, 5 runs (84 to 196 atoms): 57 to 2,007 s each on 16 vCPUs (Intel Xeon).", "r²SCAN+rVV10 levels of a slab (196 atoms): 71 s on 16 vCPUs (AMD EPYC)."]}